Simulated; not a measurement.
{"formula": "V6RhAl", "space_group": "Pm-3", "property": "relaxed structure and formation energy", "method": {"name": "r²SCAN", "program": "dft", "known_error": "On alloys and other crystals with few anions or none in our tests, it missed measured formation enthalpies by 0.05 eV per atom and volumes by 1.5% on average. Its competing phases and elements may have used one too. Put on one zero, their energies agreed within 0.13 meV per atom in nine of ten, but about one magnetic run in fifty ended in another state."}, "notes": ["A learned potential took the relaxation's first steps, and DFT finished it. No distortion of lower symmetry was looked for, except any that an order of spins or orbitals brings, so the crystal may be unstable against one.", "The hull is built from a list of measured and predicted phases of these elements, in the same method. Most of those were relaxed by a learned potential and then loosely by DFT, which in a few left the potential's cell as it was.", "In our tests the cohesive energies of 22 transition metals missed by 0.4 eV per atom on average, and a compound carries its elements' errors in proportion.", "The states at the Fermi level are averaged over about 0.1 eV.", "The formation energy is relative to bcc V, fcc Rh and fcc Al.", "Our list of phases has no other structure of this formula, so none was compared."], "values": {"formation_energy_eV_per_atom": -0.288, "energy_above_hull_meV_per_atom": 40, "cohesive_energy_eV_per_atom": 4.92, "band_gap_eV": 0.0, "states_at_fermi_level_per_eV_per_atom": 0.92, "unenhanced_sommerfeld_coefficient_mJ_per_K2_per_mol_of_atoms": 2.17, "density_g_per_cm3": 6.72, "volume_Å3_per_atom": 13.44, "magnetic_order": "none", "dimensions_of_bonding": 3, "is_polar": false, "nearest_neighbours_Å": {"V–V": 2.36, "V–Rh": 2.65, "V–Al": 2.66}, "neighbours": {"V": "10 V (1 at 2.36, 1 at 2.40 and 8 at 2.91 Å), 2 Rh at 2.65 Å and 2 Al at 2.66 Å", "Rh": "12 V at 2.65 Å [icosahedron]", "Al": "12 V at 2.66 Å [icosahedron]"}, "lowest_mixture_of_other_formulas": [{"formula": "V7Rh", "space_group": "I4/mmm", "share_of_atoms": 0.6, "formation_energy_eV_per_atom": -0.214, "structure_is_from": "Alexandria"}, {"formula": "V3Al", "space_group": "Fm-3m", "share_of_atoms": 0.3, "formation_energy_eV_per_atom": -0.278, "structure_is_from": "our own calculations"}, {"formula": "RhAl", "space_group": "Pm-3m", "share_of_atoms": 0.1, "formation_energy_eV_per_atom": -1.167, "structure_is_from": "the Materials Project"}], "energy_above_that_mixture_meV_per_atom": 40}, "structure": {"cell": {"a": 4.756}, "sites": [["V", "6f", 0.2481, 0, 0.5], ["Rh", "1a", 0, 0, 0], ["Al", "1b", 0.5, 0.5, 0.5]], "relaxed_in": "r²SCAN", "before_relaxation": {"source": "a calculated one, made by putting other elements into a structure from the Materials Project or the Crystallography Open Database and relaxing it with the learned potential PET-OMat", "space_group": "Pm-3", "cell": {"a": 4.782}, "sites": [["V", "6f", 0.2484, 0, 0.5], ["Rh", "1a", 0, 0, 0], ["Al", "1b", 0.5, 0.5, 0.5]]}}, "notes_on_the_results": {"notes": ["The relaxed crystal is itself among the listed phases, one from OQMD.", "No lower state came from starting with parallel or opposed spins."]}, "run_times": {"relaxation_and_ground_state": ["The learned potential PET-OMat, first guess at the structure, which DFT may not use (8 atoms): 7 s on 4 vCPUs (Intel Xeon).", "r²SCAN single point, 8 runs (8 atoms): from 5 s (5×5×5 k-mesh, spin-polarised) to 39 s (432 k-points, spin-polarised, light settings) on 4 vCPUs (AMD EPYC), summing to 2.1 min.", "r²SCAN single point, 3 runs (16 atoms, spin-polarised, light settings): from 11 s (6×6×6 k-mesh) to 21 s (216 k-points) on 16 vCPUs (AMD EPYC), summing to 45 s.", "r²SCAN relaxation (8 atoms, 432 k-points, 4 steps): 17 s on 4 vCPUs (AMD EPYC).", "r²SCAN single point with band energies (8 atoms, 432 k-points, bands at 121 k-points): 8 s on 4 vCPUs (AMD EPYC).", "Together these used 23 vCPU-minutes."]}}